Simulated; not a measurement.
{"formula": "V9O22", "space_group": "P2_1", "property": "relaxed structure and formation energy", "method": {"name": "r²SCAN+U (U = 1 eV on V)", "program": "dft", "known_error": "On oxides and halides with a U in our tests, it missed measured formation enthalpies by 0.03 eV per atom and volumes by 1% on average. Its competing phases and elements may have used any of our builds. Put on one zero, their energies agreed within 0.13 meV per atom in nine of ten, but about one magnetic run in fifty ended in another state."}, "notes": ["DFT took every step of the relaxation. No distortion of lower symmetry was looked for, except any that an order of spins or orbitals brings, so the crystal may be unstable against one.", "The hull is built from a list of measured and predicted phases of these elements, in the same method. Most of those were relaxed by a learned potential and then loosely by DFT, which in a few left the potential's cell as it was.", "The energies of the metals with a U, and of O₂, F₂ and Cl₂, each have a shift that is fitted to measured formation enthalpies.", "A label such as V1 counts that element's sites, in the structure's order.", "The formation energy is relative to V's fitted energy and O₂'s fitted energy.", "In our tests on six oxides and oxyhalides of Ti or V with one d electron, the gap in r²SCAN with a U was 0.1 to 0.7 eV too narrow in three, but about 0.8 too wide in the three whose measured gaps are only 0.1 to 0.2 eV.", "r²SCAN+U can choose the wrong magnetic order, or give one to a crystal that really has none.", "A U can give moments to a compound with one d electron that really has none, as it does the metal SrVO₃, and VO₂, whose ions really pair."], "caution": "Some of these results are doubtful; see the notes after them.", "values": {"formation_energy_eV_per_atom": -2.233, "energy_above_hull_meV_per_atom": 80, "band_gap_eV": 0.77, "gap_is_direct": true, "least_direct_gap_eV": 0.77, "density_g_per_cm3": 3.58, "volume_Å3_per_atom": 12.12, "magnetic_order": "ferromagnetic", "kind_of_order_is_decided_in_this_method": false, "net_moment_μB_per_formula_unit": 1.0, "dimensions_of_bonding": 3, "is_polar": true, "nearest_neighbours_Å": {"V–O": 1.56}, "neighbours": {"V1": "5 O at 1.68 to 1.95 Å [VO₅ square pyramid; 1 more O at 2.60 Å]", "V2": "6 O (5 at 1.57 to 2.07 and 1 at 2.39 Å) [VO₆ octahedron, uneven bonds, angles 72 to 103°]", "V3": "5 O (2 at 1.62 to 1.67, 2 at 1.90 to 1.92 and 1 at 2.17 Å, the nearest two 102° apart) [VO₅ square pyramid; 1 more O at 2.62 Å]", "V4": "6 O (3 at 1.70 to 1.73 and 3 at 1.98 to 2.19 Å) [VO₆ octahedron, uneven bonds, angles 77 to 104°]", "V5 and V6": "4 O at 1.66 to 1.84 Å [VO₄ tetrahedron, uneven bonds, angles 105 to 115°]", "V7": "6 O (4 at 1.65 to 1.93 and 2 at 2.17 to 2.39 Å) [VO₆ octahedron, uneven bonds, angles 73 to 105°]", "V8": "6 O (1 at 1.56, 4 at 1.77 to 2.02 and 1 at 2.39 Å) [VO₆ octahedron, uneven bonds, angles 72 to 103°]", "V9": "5 O at 1.67 to 2.03 Å [1 more O at 2.58 Å]", "O1, O2, O13, O15 and O18": "2 V (1 at 1.62 to 1.71 and 1 at 1.99 to 2.19 Å) (121 to 142° apart)", "O3 and O22": "1 V at 1.56 to 1.57 Å", "O4": "3 V (1 at 1.84, 1 at 1.93 and 1 at 2.07 Å)", "O5, O8, O9 and O19": "2 V (1 at 1.67 to 1.68 and 1 at 1.90 to 1.95 Å) (128 to 140° apart)", "O6": "3 V (1 at 1.75, 1 at 1.92 and 1 at 2.39 Å, the nearest two 140° apart)", "O7, O11, O16, O20 and O21": "2 V at 1.70 to 1.90 Å (125 to 134° apart)", "O10": "3 V (1 at 1.78, 1 at 1.99 and 1 at 2.17 Å)", "O12": "3 V (1 at 1.76, 1 at 2.02 and 1 at 2.17 Å)", "O14": "2 V at 1.68 and 1.98 Å (112° apart)", "O17": "3 V (1 at 1.66 and 2 at 2.39 Å)"}, "shortest_distances_of_other_pairs_Å": {"V–V": 3.03}, "lowest_mixture_of_other_formulas": [{"formula": "V2O5", "space_group": "P4/n", "share_of_atoms": 0.847, "formation_energy_eV_per_atom": -2.296, "structure_is_from": "our own calculations"}, {"formula": "V6O13", "space_group": "Cm", "share_of_atoms": 0.153, "formation_energy_eV_per_atom": -2.406, "structure_is_from": "the Materials Project"}], "energy_above_that_mixture_meV_per_atom": 80, "lower_form_from_a_second_start": {"space_group": "P2_1/c", "cell": {"a": 5.404, "b": 10.344, "c": 16.651, "beta": 91.51}, "sites": [["V", "2a", 0, 0, 0], ["V", "4e", 0.0915, 0.0278, 0.3376], ["V", "4e", 0.1651, 0.6923, 0], ["V", "4e", 0.2676, 0.7494, 0.7654], ["V", "4e", 0.4802, 0.1266, 0.9044], ["O", "4e", 0.0209, 0.6555, 0.0857], ["O", "4e", 0.0284, 0.6756, 0.4606], ["O", "4e", 0.054, 0.6297, 0.7892], ["O", "4e", 0.1139, 0.6099, 0.2333], ["O", "4e", 0.16, 0.567, 0.936], ["O", "4e", 0.1918, 0.0604, 0.9174], ["O", "4e", 0.2991, 0.5231, 0.5665], ["O", "4e", 0.3591, 0.0722, 0.3156], ["O", "4e", 0.4278, 0.7199, 0.3439], ["O", "4e", 0.4682, 0.6732, 0.6929], ["O", "4e", 0.4751, 0.7406, 0.0328]]}}, "structure": {"cell": {"a": 5.501, "b": 9.693, "c": 14.1, "beta": 91.37}, "sites": [["V", "2a", -0.0168, 0, 0.2468], ["V", "2a", 0.2224, 0.7123, 0.6023], ["V", "2a", 0.1756, 0.7358, 0.1087], ["V", "2a", 0.3381, 0.2276, 0.7513], ["V", "2a", 0.2356, 0.402, 0.0403], ["V", "2a", 0.2462, 0.0196, 0.4633], ["V", "2a", 0.1997, 0.6778, 0.3888], ["V", "2a", 0.314, 0.7037, 0.8965], ["V", "2a", 0.4993, 0.9283, 0.7411], ["O", "2a", -0.0241, 0.7617, 0.3314], ["O", "2a", 0.0491, 0.1562, 0.8437], ["O", "2a", 0.0096, 0.7902, 0.6512], ["O", "2a", 0.0236, 0.6123, 0.4964], ["O", "2a", 0.0369, 0.6305, 0.831], ["O", "2a", 0.0277, 0.8134, 0.9964], ["O", "2a", 0.2334, 0.5563, 0.6611], ["O", "2a", 0.1891, 0.8822, 0.1703], ["O", "2a", 0.229, 0.0261, 0.3441], ["O", "2a", 0.2461, 0.5778, 0.0044], ["O", "2a", 0.2713, 0.3849, 0.7966], ["O", "2a", 0.2497, 0.843, 0.4918], ["O", "2a", 0.2453, 0.4039, 0.1583], ["O", "2a", 0.2945, 0.0405, 0.6971], ["O", "2a", 0.2398, 0.5357, 0.3262], ["O", "2a", 0.303, 0.8588, 0.8301], ["O", "2a", 0.5048, 0.6029, 0.5006], ["O", "2a", 0.5152, 0.8105, 0.9926], ["O", "2a", 0.496, 0.7979, 0.6635], ["O", "2a", 0.5303, 0.2659, 0.6606], ["O", "2a", 0.4594, 0.6566, 0.1664], ["O", "2a", 0.4771, 0.1211, 0.1503]], "relaxed_in": "r²SCAN+U (U = 1 eV on V)", "before_relaxation": {"source": "a calculated one from the Materials Project", "space_group": "P2_1", "cell": {"a": 5.55, "b": 9.76, "c": 14.17, "beta": 91.87}, "sites": [["V", "2a", 0.0018, 0, 0.2523], ["V", "2a", 0.2158, 0.7279, 0.6031], ["V", "2a", 0.2314, 0.7442, 0.1061], ["V", "2a", 0.2506, 0.2332, 0.7599], ["V", "2a", 0.2509, 0.3996, 0.0347], ["V", "2a", 0.2521, 0.0505, 0.469], ["V", "2a", 0.2693, 0.7088, 0.3872], ["V", "2a", 0.2833, 0.7143, 0.8925], ["V", "2a", 0.4818, 0.9503, 0.7451], ["O", "2a", 0.0032, 0.7999, 0.3239], ["O", "2a", 0.0045, 0.1609, 0.8387], ["O", "2a", 0.0042, 0.8087, 0.6527], ["O", "2a", 0.011, 0.6399, 0.4964], ["O", "2a", 0.0138, 0.6333, 0.8302], ["O", "2a", 0.0153, 0.8081, 0.9985], ["O", "2a", 0.2288, 0.5703, 0.6648], ["O", "2a", 0.2303, 0.8907, 0.1677], ["O", "2a", 0.244, 0.0488, 0.3481], ["O", "2a", 0.2477, 0.5739, 0.0009], ["O", "2a", 0.252, 0.3913, 0.8132], ["O", "2a", 0.253, 0.8737, 0.4956], ["O", "2a", 0.2635, 0.4066, 0.1546], ["O", "2a", 0.2658, 0.0559, 0.6922], ["O", "2a", 0.2665, 0.5605, 0.3261], ["O", "2a", 0.2773, 0.8772, 0.8308], ["O", "2a", 0.482, 0.6401, 0.4966], ["O", "2a", 0.4847, 0.8092, 0.9993], ["O", "2a", 0.491, 0.817, 0.6667], ["O", "2a", 0.4958, 0.2866, 0.6652], ["O", "2a", 0.4973, 0.6564, 0.1676], ["O", "2a", 0.4985, 0.1377, 0.1554]]}}, "notes_on_the_results": {"notes": ["The lowest orders that were compared lie within 1 meV per magnetic atom of each other, so in this method the crystal would order only below about 10 K, if at all, unless other pairs of spins couple more strongly.", "The crystal's relaxation moved far from the starting structure.", "Through its 4 to 6 O, each V shares a face with 0 to 1 V, an edge with 0 to 1 V, and corners with 5 to 7 V (V–O–V 112 to 156°).", "Started from a learned potential's guess instead, DFT relaxes the crystal into another form, with space group P2_1/c and 15.01 Å³ per atom, which is 32 meV per atom lower, and which the energy above the hull doesn't count. That form is ferromagnetic, with moments of up to 0.76 μB within atomic spheres.", "Neighbours in that form: V1 has 6 O (2 at 1.85, 2 at 1.94 and 2 at 1.95 Å) [VO₆ octahedron]. V2 has 5 O (1 at 1.57 and 4 at 1.81 to 1.95 Å) [VO₅ square pyramid]. V3, V4 and V5 have 4 O at 1.58 to 1.82 Å [VO₄ tetrahedron, uneven bonds, angles 104 to 116°]. O1, O2 and O7 have 2 V (1 at 1.67 to 1.69 and 1 at 1.94 to 1.95 Å) (132 to 150° apart). O3, O4, O6 and O10 have 2 V at 1.72 to 1.85 Å (132 to 150° apart). O5 has 2 V at 1.68 and 1.94 Å (158° apart). O8 and O9 have 1 V at 1.57 to 1.58 Å. O11 has 2 V at 1.74 and 1.82 Å (121° apart). The shortest V–V distance is 3.09 Å.", "The other values and the later notes are of the crystal, and not of that form.", "The V₂O₅ in the mixture lies 11 meV per atom below a measured form, which is in space group Pmmn (COD 2020756).", "No other structure of this formula was found to lie lower.", "The magnetic order is undecided, since the lowest states are too close to rank with confidence.", "Occupations of the d shells' natural orbitals, out of 1 for each spin, with U = 1 eV on V: V1, majority 0.86, 0.35, 0.30, 0.27, 0.25 and minority 0.31, 0.28, 0.23, 0.21, 0.12; V2, majority 0.41, 0.35, 0.32, 0.31, 0.29 and minority 0.40, 0.33, 0.30 × 2, 0.22; V3, majority 0.40, 0.34, 0.32, 0.30, 0.29 and minority 0.38, 0.33, 0.30 × 2, 0.24; V4, majority 0.38, 0.37, 0.34, 0.28, 0.25 and minority 0.36 × 2, 0.29, 0.27, 0.24. Other sites are left out.", "The electrons with a U may settle in several states, and this is the lowest that a search found in this cell.", "The band gap is direct, at a point near k = (0.5, 0.37, −0.5). Both edges of the gap belong to the majority spin. The conduction bands are as low at a point near k = (0.2, 0.33, −0.33), to within 0.01 eV. Here k is in the reciprocal axes of the conventional cell."]}, "run_times": {"relaxation_and_ground_state": ["The learned potential PET-OMat, first guess at the structure, which DFT may not use (62 atoms): 32 s on 4 vCPUs (AMD EPYC).", "r²SCAN+U single point, 36 runs: from 12 s (62 atoms, 8 k-points, spin-polarised, light settings) to 6.1 min (62 atoms, 64 k-points, spin-polarised) on 16 vCPUs, summing to 50 min.", "r²SCAN+U single point (62 atoms, 6 k-points, light settings): 57 s on 4 vCPUs (Intel Xeon).", "r²SCAN+U search for the lowest filling of the orbitals, 2 runs (62 atoms, 4 k-points, spin-polarised, light settings): 37 s to 2.8 min each on 16 vCPUs (AMD EPYC).", "r²SCAN+U search for the lowest filling of the orbitals, 2 runs (62 atoms, 4 k-points, spin-polarised, light settings): 2.6 to 4.0 min each on 4 vCPUs.", "r²SCAN+U relaxation, 14 runs: from 1.9 min (62 atoms, 48 k-points, spin-polarised, 2 steps) to 9.8 min (124 atoms, 6 k-points, spin-polarised, 8 steps) on 16 vCPUs, summing to 59 min.", "r²SCAN+U single point with band energies, 2 runs (62 atoms, 48 k-points, spin-polarised): 1.9 min (bands at 26 k-points) and 3.9 min (bands at 73 k-points) on 16 vCPUs.", "Together these used 32 vCPU-hours."]}}